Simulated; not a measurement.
{"formula": "Sr3RhTi2O9", "space_group": "P-3m1", "property": "magnetic moments under pressure", "method": {"name": "r²SCAN, from cells of slightly less and more volume with the shape and atoms relaxed, at 0 K", "program": "dft", "known_error": "In our tests of r²SCAN on three strongly magnetic metals, the net moment's fall with pressure was within 12% of the measured one in two of them, but three times too small in YFe₂, and in 29 crystals whose d ln m/d ln V was 1 or more, another meta-GGA found no magnetic order in half, and typically differed by a factor of two in the rest."}, "notes": ["The remaining notes are on the crystal's structure and ground state.", "Without a U, r²SCAN can turn an insulating oxide or halide with moments into a metal.", "r²SCAN can give a metal moments that are too large, or that the real one lacks, and can choose the wrong order."], "caution": "The crystal's structure or ground state is in some doubt; see the notes after the results.", "values": {"log_moment_slope_with_log_volume": 0.17, "hydrostatic_bulk_modulus_GPa": 188}, "structure": {"cell": {"a": 5.525, "c": 6.774}, "sites": [["Sr", "1a", 0, 0, 0], ["Sr", "2d", "1/3", "2/3", 0.3341], ["Rh", "1b", 0, 0, 0.5], ["Ti", "2d", "1/3", "2/3", 0.8336], ["O", "3e", 0.5, 0, 0], ["O", "6i", 0.1678, 0.8322, 0.6684]], "relaxed_in": "r²SCAN", "starting_structure": "a calculated one from the Alexandria database"}, "ground_state": {"method": "r²SCAN", "program": "dft", "energy_above_hull_meV_per_atom": 0, "magnetic_order": "ferromagnetic"}, "notes_on_the_results": {"notes": ["With 2% less and more volume (steps of 0.02 in ln V), and the shape and atoms relaxed, in the same magnetic order, the pressure changes by +3.94 and −3.60 GPa, which is a bulk modulus of 188 GPa. Each 1% of volume changes a by 0.33% and c by 0.33%.", "The integral of the spin density's size, which is 0.08 μB per atom, changes by −0.33% when squeezed and by +0.35% when stretched, so d ln m/d ln V is 0.17. The net moment doesn't change.", "The remaining notes are on the crystal's structure and ground state.", "The Rh ions lie on a symmetry axis and, by a rough count from the net moment, may have their d level partly filled. Uniform strains that split it led to no clearly lower state, but no run started from a Jahn–Teller distortion that alternates from ion to ion. So r²SCAN could have missed a gap that needs such a distortion, or an order of the orbitals or charges.", "The ground state's Fermi level lies about 0.2 eV below a gap of about 1.8 eV, with 1 hole between them for every 15 atoms.", "The ground state leaves out spin–orbit coupling, which is strong on Rh, and can change or remove the moments, and with them the order and any gap."]}, "run_times": {"this_property": ["r²SCAN relaxation in a fixed cell, 5 runs (15 atoms, 486 k-points, spin-polarised): from 16 s (1 step) to 38 s (4 steps) on 16 vCPUs (AMD EPYC), summing to 2.1 min."]}}